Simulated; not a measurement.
{"formula": "C10H8CuN2O6PV", "space_group": "P-1", "property": "magnetic ground state among collinear orders", "method": {"name": "r²SCAN+rVV10", "program": "dft", "known_error": "On insulators without a U in our tests, it told rightly whether a magnet has a net moment or is an antiferromagnet in 124 of 135, missed measured ordered moments by 0.4 μB on average, and gave an order to 9 of 22 that really have none. Its competing phases and elements may have used one too. Put on one zero, their energies agreed within 0.13 meV per atom in nine of ten, but about one magnetic run in fifty ended in another state."}, "notes": ["The moments are spins alone, and a site's is that within a sphere whose radius is about 0.4 of its atom's shortest bond.", "A label such as N1 counts that element's sites, in the structure's order.", "r²SCAN binds monovalent Cu in oxides too weakly against divalent Cu and the metal, by about 0.1 eV for each Cu atom in our test against measurement. So it makes Cu₂O unstable against CuO and Cu, though the real one is stable.", "Without a U, the gap in r²SCAN+rVV10 of a compound with moments on an open d shell can be several times too narrow."], "caution": "Some of these results are doubtful; see the notes after them.", "values": {"magnetic_order": "antiferromagnetic", "kind_of_order_is_decided_in_this_method": true, "net_moment_μB_per_formula_unit": 0.0, "site_moments_μB": {"N1": [0.06, -0.06], "N2": [0.06, -0.06], "Cu": [0.68, -0.68], "O4": [0.05, -0.05], "O5": [0.05, -0.05]}, "list_of_orders": [{"order": "spins opposed in all of the Cu–Cu pairs at 5.12 Å, none at 5.49 Å and half at 7.70 Å", "energy_meV_per_magnetic_atom": -2.7}, {"order": "the ground state's order (spins opposed in all of the Cu–Cu pairs at 5.12 Å, none at 5.49 Å and all at 7.70 Å)", "energy_meV_per_magnetic_atom": -2.7}, {"order": "spins opposed in all of the Cu–Cu pairs at 5.12 Å, none at 5.49 Å and none at 7.70 Å", "energy_meV_per_magnetic_atom": -2.7}, {"order": "spins opposed in all of the Cu–Cu pairs at 5.12 Å, all at 5.49 Å and half at 7.70 Å", "energy_meV_per_magnetic_atom": -2.7}, {"order": "parallel spins", "energy_meV_per_magnetic_atom": 0}]}, "structure": {"cell": {"a": 5.485, "b": 10.099, "c": 11.574, "alpha": 73.31, "beta": 80.01, "gamma": 87.45}, "sites": [["N", "2i", 0.0774, 0.2638, 0.157], ["N", "2i", 0.4039, 0.188, 0.2991], ["H", "2i", 0.0837, 0.4931, 0.6975], ["H", "2i", 0.0803, 0.7759, 0.978], ["H", "2i", 0.1533, 0.4278, 0.4338], ["H", "2i", 0.2565, 0.8575, 0.4783], ["H", "2i", 0.3094, 0.9439, 0.6563], ["H", "2i", 0.3828, 0.4376, 0.842], ["H", "2i", 0.386, 0.5869, 0.9848], ["H", "2i", 0.468, 0.3309, 0.5662], ["Cu", "2i", 0.3315, 0.1187, 0.1656], ["V", "2i", 0.1357, 0.8001, 0.247], ["C", "2i", 0.076, 0.3379, 0.2374], ["C", "2i", 0.0868, 0.7095, 0.9192], ["C", "2i", 0.0883, 0.5534, 0.7609], ["C", "2i", 0.2556, 0.523, 0.8422], ["C", "2i", 0.2567, 0.6035, 0.9212], ["C", "2i", 0.2551, 0.2913, 0.3211], ["C", "2i", 0.2733, 0.3452, 0.417], ["C", "2i", 0.3962, 0.8137, 0.534], ["C", "2i", 0.4249, 0.863, 0.6314], ["C", "2i", 0.4492, 0.2909, 0.4907], ["P", "2i", 0.3273, 0.109, 0.8907], ["O", "2i", 0.1263, 0.2069, 0.8299], ["O", "2i", 0.1225, 0.9361, 0.2967], ["O", "2i", 0.1222, 0.6635, 0.3623], ["O", "2i", 0.2459, 0.0696, 0.0279], ["O", "2i", 0.3661, 0.9878, 0.8372], ["O", "2i", 0.4355, 0.7962, 0.1466]], "relaxed_in": "r²SCAN+rVV10", "starting_structure": "a measured one from the Crystallography Open Database"}, "ground_state": {"method": "r²SCAN+rVV10", "program": "dft", "energy_above_hull_meV_per_atom": 204}, "notes_on_the_results": {"notes": ["By their coarse meshes of k-points, the list's energies can be several meV off.", "Spins are opposed in all of the Cu–Cu pairs at 5.13 Å and in none at 5.49 Å. The spins form alternating (011) layers, 3.7 to 4.9 Å apart.", "This is the lowest state found from 17 collinear starts. The list's distances and energies, per Cu, are from rougher runs with fewer k-points, on the structure relaxed from parallel spins. With the two compared states relaxed and with the full k-points, this state lies 2.8 meV per Cu below parallel spins. The list leaves out further states, from −2.7 up."]}}